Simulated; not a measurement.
{"material": "amorphous La₄₆Hf₃₁Al₂₃ oxide", "nominal_atomic_percent": {"Al": 8.66, "Hf": 11.68, "La": 17.33, "O": 62.34}, "how_its_cells_were_made": "The learned potential PET-MAD-S 1.6 cooled 6 melts of about 100 atoms (starting temperature 4400 to 4500 K) at 96 to 99 K/ps, with its pressure corrected to DFT's, to 45% of their starting temperature, and then to 300 K in a few ps. VASP, in r²SCAN+rVV10 without spin, then relaxed each glass's atoms and volume at 0 K. Springs kept the hot anions from pairing. So fast a quench leaves more disorder than a real glass has, and the composition may really crystallise or unmix.", "cell": "Number 3 of 6. One cell's values scatter about the glass's.", "atoms_in_the_cell": {"Al": 9, "Hf": 11, "La": 17, "O": 61}, "structure": {"method": "A learned potential's quench, last relaxed in r²SCAN+rVV10 by our DFT code.", "cubic_cell_side_angstrom": 11.243, "positions_angstrom": {"Al": [[4.0, 2.35, 5.21], [10.69, 8.98, 5.35], [6.05, 5.96, 11.11], [3.39, 10.61, 5.46], [1.55, 8.68, 7.52], [9.74, 2.88, 7.57], [8.41, 7.42, 0.7], [4.24, 7.52, 7.52], [8.23, 0.31, 8.24]], "Hf": [[6.57, 9.59, 6.46], [8.84, 5.18, 9.62], [9.05, 2.92, 2.03], [1.1, 3.77, 8.43], [9.36, 0.51, 5.01], [4.34, 9.63, 2.15], [3.51, 6.7, 0.94], [9.72, 6.25, 3.47], [10.24, 9.34, 2.18], [3.89, 5.16, 5.96], [3.52, 1.04, 0.27]], "La": [[9.61, 8.88, 9.36], [0.6, 3.52, 4.18], [5.93, 9.55, 10.15], [10.07, 5.99, 6.64], [6.91, 0.46, 2.91], [7.05, 2.28, 10.85], [4.38, 0.97, 8.09], [2.1, 9.47, 10.57], [4.11, 4.32, 9.14], [7.1, 3.54, 5.47], [6.19, 7.12, 3.63], [0.76, 0.61, 7.17], [4.58, 3.74, 2.51], [1.39, 0.38, 2.93], [1.82, 7.52, 3.98], [0.44, 5.39, 0.45], [10.75, 1.24, 11.02]], "O": [[0.48, 7.92, 6.36], [4.01, 10.83, 9.87], [8.92, 1.43, 6.99], [4.92, 10.74, 6.25], [9.27, 10.66, 3.33], [0.16, 10.4, 1.1], [4.43, 6.12, 10.44], [5.37, 8.76, 8.04], [9.56, 6.45, 11.06], [6.97, 7.43, 10.95], [6.54, 7.89, 5.65], [8.87, 6.85, 8.44], [7.86, 9.83, 8.0], [1.94, 4.21, 10.17], [11.02, 2.08, 2.13], [10.97, 3.65, 6.54], [5.42, 5.77, 1.51], [3.02, 3.73, 4.61], [1.75, 7.31, 0.19], [9.0, 9.05, 0.57], [5.44, 5.0, 4.56], [8.17, 6.91, 2.33], [9.27, 3.51, 11.14], [7.47, 11.05, 5.34], [4.77, 3.13, 6.66], [1.74, 0.81, 10.63], [2.39, 4.81, 7.3], [3.22, 10.0, 3.86], [0.05, 1.26, 4.97], [8.62, 2.21, 4.0], [2.79, 7.9, 8.43], [0.53, 9.51, 8.73], [2.78, 10.61, 1.33], [6.85, 4.68, 10.23], [10.79, 5.01, 9.02], [3.83, 7.68, 2.73], [4.32, 8.61, 0.36], [10.21, 10.35, 6.27], [6.95, 3.12, 1.88], [10.24, 4.58, 2.43], [0.39, 9.46, 3.91], [2.86, 1.06, 5.41], [6.68, 0.88, 8.85], [3.03, 2.02, 1.95], [5.34, 0.08, 1.06], [8.47, 4.04, 7.84], [4.66, 2.39, 10.46], [9.55, 7.79, 4.82], [10.9, 2.24, 8.73], [2.48, 5.3, 1.96], [2.34, 2.15, 8.06], [9.34, 0.04, 9.56], [5.39, 2.1, 4.17], [6.12, 9.47, 2.99], [8.53, 1.16, 1.11], [4.93, 5.86, 7.55], [10.97, 7.42, 2.28], [0.28, 5.76, 4.54], [3.51, 7.14, 5.78], [2.25, 10.04, 6.65], [8.6, 5.19, 4.84]]}}, "density": {"method": "The volume that VASP's r²SCAN+rVV10 gave after the learned potential's quench.", "known_error": "It was 4% from the measured density (root mean square) in 45 oxide glasses and dense films.", "g_per_cm3": 6.48}, "thermal_conductivity": {"method": "Calculated by the harmonic theory of Allen and Feldman, in r²SCAN+rVV10 without spin, by our plane-wave PAW DFT code. That relaxed the cell's atoms again at its volume, to 0.003 eV/Å, and found its force constants by perturbation theory, at 500 eV and Γ. They were interpolated to 4×4×4 wavevectors, with the long-ranged forces of the Born charges. A mode's diffusivity sums its couplings to the others by the heat flux, and we gave that sum's delta function a Gaussian's standard deviation of 1 meV, which is four spacings of the lower half of the modes. The modes have Bose–Einstein statistics, and the structure is frozen at every temperature. Anharmonicity, the long free paths of sound waves, any electrons' heat and a film's interfaces are left out.", "known_error": "It usually reads low, and it failed its check on films. For about 55 bulk oxide glasses at room temperature, it gave a median 0.8 of the measured value, and 0.65 to 1.1 for eight in ten. About a quarter of those were measured as diffusivities, which we multiplied by our own heat capacities. For 19 oxide and nitride films the median was 0.8 too, but that range was 0.5 to 1.6, and it predicted the changes between one laboratory's films no better than assuming none. In–Zn and In–Ga–Zn oxides read 0.45 to 0.75, and no oxide of Hf or Zr could be checked. Other temperatures are nearly unchecked, and the cold values can be much lower still, as Si₃N₄'s was at 100 K.", "at_300_k_w_per_m_k": 0.697, "along_x_y_and_z_at_300_k_w_per_m_k": [0.696, 0.713, 0.683], "by_temperature_w_per_m_k": {"100 K": 0.373, "150 K": 0.5, "200 K": 0.59, "250 K": 0.653, "300 K": 0.697, "400 K": 0.751, "500 K": 0.781, "600 K": 0.799}}, "dielectric_response": {"method": "Perturbation theory in r²SCAN+rVV10 by our DFT code, on a shifted 2×2×2 mesh, with the ions' part from the harmonic modes at Γ. One soft mode can dominate that part in a cell.", "known_error": "These weren't themselves checked against measurements. In 356 oxide cells both constants were a median 2% above those of a method in VASP, whose static constant erred by about 25% against measured oxides. That one was 1.6 to 1.8 times too high for five of nine films with much La or Zr, and only 0.4 to 0.6 of the four highest measured constants, those of Nb₂O₅, SrTa₂O₆, LaLuO₃ and a bismuth borate.", "electronic_dielectric_constant": 3.89, "static_dielectric_constant": 19.6, "mean_born_charges_e": {"Al": 2.68, "Hf": 4.69, "La": 4.13, "O": -2.39}}, "run_times": ["r²SCAN+rVV10 relaxation, perturbation theory with a field and Allen–Feldman sums in our DFT code (98 atoms): 735 s on 16 vCPUs (AMD EPYC)."]}